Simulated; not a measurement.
{"formula": "RbLiSi2O5", "space_group": "P2_1", "property": "electric field gradients and quadrupole couplings", "method": {"name": "r²SCAN", "program": "dft", "known_error": "In our tests on 74 crystals, 83 quadrupole couplings of various elements lay typically 10% from the measured ones, and within 25% four times in five, though small ones can be far off."}, "notes": ["The gradients are for atoms at rest. Vzz is the tensor's principal value of largest size. A coupling is the size of eQVzz/h, for the isotope's tabulated quadrupole moment Q (Stone, IAEA, INDC(NDS)-0833, 2021). A site's number counts its element's sites in the structure's order.", "The remaining notes are on the crystal's structure and ground state.", "The gap in r²SCAN is typically 20 to 30% too narrow, by our tests."], "caution": "Some of these results are doubtful; see the notes after them.", "values": {"sites": {"Rb": {"Vzz_1e21_V_per_m2": 4.68, "asymmetry": 0.89, "isotope": "87Rb", "quadrupole_coupling_size_MHz": 15.1, "highest_NQR_line_MHz": 8.5}, "Li": {"Vzz_1e21_V_per_m2": 0.21, "asymmetry": 0.55, "Vzz_axis": "at 72° to its shortest bond (to O)", "isotope": "7Li", "quadrupole_coupling_size_MHz": 0.208, "highest_NQR_line_MHz": 0.109}, "Si1": {"Vzz_1e21_V_per_m2": -4.01, "asymmetry": 0.12}, "Si2": {"Vzz_1e21_V_per_m2": -3.94, "asymmetry": 0.03}, "O1": {"Vzz_1e21_V_per_m2": 4.35, "asymmetry": 0.16, "isotope": "17O", "quadrupole_coupling_size_MHz": 2.69, "highest_NQR_line_MHz": 0.804}, "O2": {"Vzz_1e21_V_per_m2": 3.96, "asymmetry": 0.37, "isotope": "17O", "quadrupole_coupling_size_MHz": 2.45, "highest_NQR_line_MHz": 0.716}, "O3": {"Vzz_1e21_V_per_m2": 7.89, "asymmetry": 0.34, "isotope": "17O", "quadrupole_coupling_size_MHz": 4.89, "highest_NQR_line_MHz": 1.43}, "O4": {"Vzz_1e21_V_per_m2": 8.09, "asymmetry": 0.5, "isotope": "17O", "quadrupole_coupling_size_MHz": 5.01, "highest_NQR_line_MHz": 1.44}, "O5": {"Vzz_1e21_V_per_m2": 8.08, "asymmetry": 0.23, "isotope": "17O", "quadrupole_coupling_size_MHz": 5.0, "highest_NQR_line_MHz": 1.49}}}, "structure": {"cell": {"a": 6.086, "b": 4.861, "c": 8.263, "beta": 94.45}, "sites": [["Rb", "2a", 0.0382, 0, 0.1834], ["Li", "2a", 0.1293, 0.9947, 0.5908], ["Si", "2a", 0.3702, 0.4743, 0.4356], ["Si", "2a", 0.4445, 0.0515, 0.8915], ["O", "2a", 0.1492, 0.3481, 0.4895], ["O", "2a", 0.2009, 0.9946, 0.8205], ["O", "2a", 0.3675, 0.4887, 0.2373], ["O", "2a", 0.4086, 0.7948, 0.5002], ["O", "2a", 0.48, 0.3759, 0.944]], "relaxed_in": "r²SCAN", "starting_structure": "a guess, made by putting other elements into another crystal's structure, and relaxing or resizing it with learned potentials"}, "ground_state": {"method": "r²SCAN", "program": "dft", "energy_above_hull_meV_per_atom": 0, "magnetic_order": "none"}, "notes_on_the_results": {"notes": ["Where the asymmetry is near 1, Vzz's sign and axis say little."]}, "run_times": {"this_property": ["r²SCAN single point with electric field gradients (18 atoms, 168 k-points): 8 s on 16 vCPUs (AMD EPYC)."]}}